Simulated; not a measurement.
{"property": "how strain changes a hop's barrier", "host": "zinc-blende BN", "formula": "BN", "defect": "Hf on a site of B paired with a vacancy of B", "symbol": "Hf_B–v_B", "method": "Plane-wave PAW DFT, in a supercell of 256 sites with one k-point away from Γ, Gaussian smearing of 0.01 eV and no symmetry, at 0 K and without vibrations, dispersion or spin–orbit coupling. The starts are the lowest form and the highest saddle of the lowest path for long-range travel that a search with elastic bands had found in r²SCAN, without strain and with an older build. That path keeps the vacancy within 3.7 Å of the guest. r²SCAN relaxed the atoms to 0.005 eV/Å without strain, and to 0.01 at each strain of the series. The saddle, to twice those forces, came from a minimum-mode search that tested its curvature and order once but not its ends, and was mostly followed by relaxations across that mode and our own Newton steps along it. HSE06 and PBEsol each moved the atoms again, without strain. Each method has its own lattice and elastic constants, and its cutoff's middle is 570 eV in r²SCAN, 510 eV in HSE06 and 510 eV in PBEsol. Each relaxed cell was searched for lower electronic states. A strained one starts from the unstrained structure and magnetic order, so another form may come lower under strain. Dipoles come from the stress less the perfect supercell's, averaged over the defect's own symmetry. Charged formation energies have Kumagai and Oba's correction, with r²SCAN's static permittivity and its slope in the strain. Their dipoles take the band edge's own slope, in place of the program's estimated offset. A barrier is a plain difference of energies.", "known_error": "This kind missed its check against measurements. The main methods missed five measured migration volumes, all small, by 93% of their mean size on average. Only one was in a host with a gap, germanium, where r²SCAN has the right sign but over twice the size. No saddle's anisotropy was checked. A migration volume can depend on the supercell's size, mostly in oxides and Ge. In r²SCAN a larger supercell changed 13 of 77 migration volumes by over 10% and 0.5 Å³, with a median of 19% among those. Ten of them were among the 32 in oxides, and two among the five in Ge.", "definitions": "Strain and stress are positive in tension. The conventional cell's a lies along x and its b in the plane of x and y, and tensors are listed as xx, yy, zz, yz, xz and xy. The elastic dipole is minus the formation energy's slope in the strain, with the atoms' chemical potentials fixed. The relaxation volume is that energy's slope in the pressure, where 1 Å³ is 6.24 meV/GPa. It's the crystal's change of volume at a fixed number of sites. An atom's listed neighbours are only its nearest, and may leave out bonds that are over about a tenth longer. So these volumes and the series leave out the new site that a vacancy's atom may take elsewhere, which its formation volume and enthalpy would include. A charged defect's values depend on where its electrons go, and have the Fermi level tied to the valence band's top unless they name the conduction band. Where a strain splits either edge, dipoles and slopes take its mean. The barrier is the saddle's energy over the lowest form's, which needn't lie beside it, and leaves out the defect's formation. The migration dipole is the saddle's less the mean over the lowest form's orientations, and a positive migration volume means that pressure raises the barrier. Under biaxial strain the crystal is a film on the named plane with a free face, and under uniaxial stress a bar along the named direction with free sides, both by linear elasticity. Slopes are for the printed orientation under each equivalent plane or direction. The series takes at each sign the one that lowers the energy most, as if the defect could turn, and does so for the form and the saddle separately, so it gives the easiest copy of this hop, which needn't be enough for long-range travel. The barrier's slopes hold only while a strain splits the lowest form's orientations by less than kT.", "notes": ["This charge needn't be the stable one at a given Fermi level."], "host_crystal": {"space_group": "F-43m", "a_b_c_Å": {"r²SCAN": [3.61, 3.61, 3.61], "HSE06": [3.596, 3.596, 3.596], "PBEsol": [3.606, 3.606, 3.606]}, "volume_per_atom_Å3": {"r²SCAN": 5.88, "HSE06": 5.81, "PBEsol": 5.86}, "bulk_modulus_GPa": {"r²SCAN": 390, "HSE06": 404, "PBEsol": 386}, "elastic_constants_in_r²SCAN_GPa": {"C11": 823, "C12": 174, "C44": 467}, "band_gap_eV": {"r²SCAN": 5.0, "HSE06": 5.8, "PBEsol": 4.29}, "gap_under_pressure_meV_per_GPa": {"r²SCAN": 3.3, "HSE06": 3.3, "PBEsol": 2.7}}, "lowest_form": {"charge": -2, "net_spin_μB": 0, "structure_in_r²SCAN": {"point_group_within_0.04_Å": "m", "in_words": "One Hf lies between the sites, with 1 N at 1.78 Å, 4 N at 2.02 to 2.15 Å, 2 B at 2.25 Å and 1 N at 2.53 Å. A site of B, which in the perfect crystal has 4 neighbours at a mean 1.56 Å, is empty, with 1 N at 1.60 Å, 2 N at 1.83 Å and 1 N at 2.03 Å from its middle. A site of B, which in the perfect crystal has 4 neighbours at a mean 1.56 Å, is empty, with 3 N at 1.68 to 1.75 Å and 1 N at 1.94 Å from its middle. The host's other largest moves are N by 0.62 Å.", "nearest_atoms_Å": ["Hf -0.09 -0.09 0.16", "N -1.76 -1.76 -1.03", "N 1.91 1.91 -1.07", "N 1.91 -0.09 0.95", "N -0.09 1.91 0.95", "N 0.09 0.09 -1.60", "N 0.20 -1.91 0.99", "N -1.91 0.20 0.99", "B 1.08 -0.98 1.87", "B -0.98 1.08 1.87", "N 0.04 0.04 2.68"]}, "Bader_charges_and_volumes_in_r²SCAN": "Hf +2.35 e and 9.1 Å³; the perfect host's B +2.26 e and 1.5 Å³; the perfect host's N -2.26 e and 10.3 Å³", "elastic_dipole_eV": {"r²SCAN": [31.9, 31.9, 57.2, -5.2, -5.2, -14.7], "HSE06": [32.7, 32.7, 58.4, -4.8, -4.8, -14.9], "PBEsol": [30.2, 30.2, 53.7, -5.8, -5.8, -14.4]}, "relaxation_volume_Å3": {"r²SCAN": 16.6, "HSE06": 16.4, "PBEsol": 15.8}, "relaxation_volume_with_the_Fermi_level_at_the_conduction_band_Å3": {"r²SCAN": 15.5, "HSE06": 15.3, "PBEsol": 14.9}}, "saddle": {"charge": -2, "net_spin_μB": 0, "structure_in_r²SCAN": {"point_group_within_0.04_Å": "1", "in_words": "One Hf lies between the sites, with 3 N at 1.84 to 1.91 Å, 2 B at 2.27 to 2.28 Å, 4 N at 2.28 to 2.52 Å and 2 B at 2.50 to 2.62 Å. One B lies between the sites, with 1 N at 1.42 Å and 1 N at 1.58 Å. A site of B, which in the perfect crystal has 4 neighbours at a mean 1.56 Å, is empty, with 4 N at 1.65 to 1.70 Å from its middle. A site of B, which in the perfect crystal has 4 neighbours at a mean 1.56 Å, is empty, with 1 N at 1.56 Å and 3 N at 1.91 to 2.03 Å from its middle. A site of B, which in the perfect crystal has 4 neighbours at a mean 1.56 Å, is empty, with 4 N at 1.60 to 1.72 Å from its middle. The host's other largest moves are N by 0.51 Å, N by 0.39 Å and N by 0.35 Å.", "nearest_atoms_Å": ["Hf -1.27 -0.21 0.31", "B 1.03 0.53 -0.36", "N 0.93 0.20 1.02", "N -2.61 -1.60 -0.90", "N 1.11 1.99 -0.95", "N 2.75 0.31 -0.97", "N -0.56 0.30 -1.31", "N 0.89 -1.65 -0.99", "N 2.86 -1.69 1.00", "N -0.97 2.02 1.02", "N -0.63 -1.83 1.09", "N -2.89 0.39 1.12", "B 0.24 -0.81 1.89", "B -1.85 1.25 1.96", "N -0.86 0.19 2.76", "B -1.64 1.13 -1.91"]}, "Bader_charges_and_volumes_in_r²SCAN": "Hf +2.31 e and 9.0 Å³; B +2.14 e and 2.0 Å³", "elastic_dipole_eV": {"r²SCAN": [35.5, 35.4, 58.5, -5.6, -15.6, -13.1], "HSE06": [35.3, 36.4, 59.4, -6.2, -16.5, -13.2], "PBEsol": [33.2, 33.0, 55.3, -6.3, -15.8, -12.6]}, "relaxation_volume_Å3": {"r²SCAN": 17.7, "HSE06": 17.3, "PBEsol": 16.8}, "relaxation_volume_with_the_Fermi_level_at_the_conduction_band_Å3": {"r²SCAN": 16.6, "HSE06": 16.3, "PBEsol": 15.9}}, "hop": {"largest_moves_between_its_ends": "B by (-1.7, 1.8, 0.0) Å and Hf by (-0.7, -0.8, -0.2) Å", "barrier_eV": {"r²SCAN": 5.13, "HSE06": 5.22, "PBEsol": 4.83}, "migration_dipole_eV": {"r²SCAN": [-4.8, -4.9, 18.2, -5.6, -15.6, -13.1], "HSE06": [-5.9, -4.9, 18.2, -6.2, -16.5, -13.2], "PBEsol": [-4.8, -4.9, 17.3, -6.3, -15.8, -12.6]}, "migration_volume_Å3": {"r²SCAN": 1.2, "HSE06": 1.0, "PBEsol": 1.0}, "slopes_of_the_barrier": {"meV_per_%_of_biaxial_strain": {"(0 0 1)": {"r²SCAN": 174, "HSE06": 188, "PBEsol": 177}, "(0 1 0)": {"r²SCAN": -155, "HSE06": -144, "PBEsol": -148}, "(1 0 0)": {"r²SCAN": -153, "HSE06": -159, "PBEsol": -146}}, "meV_per_%_of_strain_under_uniaxial_stress": {"[1 1 0]": {"r²SCAN": 218, "HSE06": 225, "PBEsol": 214}, "[1 -1 0]": {"r²SCAN": -43, "HSE06": -35, "PBEsol": -35}, "[1 0 -1]": {"r²SCAN": -233, "HSE06": -236, "PBEsol": -231}, "[0 1 1]": {"r²SCAN": -21, "HSE06": -19, "PBEsol": -11}, "[0 1 -1]": {"r²SCAN": -133, "HSE06": -142, "PBEsol": -136}, "[1 0 1]": {"r²SCAN": 78, "HSE06": 91, "PBEsol": 82}}}, "classical_rates_with_an_assumed_prefactor_of_1e13_per_s": {"at_400_°C": {"log10_of_hops_per_s": {"r²SCAN": -25.4, "HSE06": -26.1, "PBEsol": -23.2}, "factor_at_1_GPa_of_pressure": {"r²SCAN": 0.88, "HSE06": 0.9, "PBEsol": 0.89}, "range_of_the_methods_in_decades": 2.9}}}, "agreement_of_the_methods": "Each of the defect's volumes and slopes has 3 methods. Of the 14 that aren't close to zero, they agree on every sign, and their range is a median 6% of the largest size.", "series_in_r²SCAN": {"hydrostatic_pressure": {"volume_change_%": [-1.5, 0.0, 1.5], "pressure_GPa": [6.04, 0.0, -5.69], "lowest_form": {"mean_distance_from_Hf_to_its_1_nearest_N_Å": [1.771, 1.777, 1.784], "mean_distance_from_an_empty_site_of_B_to_its_neighbours_Å": [1.789, 1.801, 1.812]}, "saddle": {"mean_distance_from_Hf_to_its_3_nearest_N_Å": [1.882, 1.889, 1.896], "mean_distance_from_an_empty_site_of_B_to_its_neighbours_less_any_that_has_left_its_site_Å": [1.723, 1.734, 1.745]}, "barrier_eV": [5.168, 5.126, 5.084]}, "biaxial_strain_on_(0 0 1)_unless_another_is_named": {"strain_%": [-2.0, -1.0, 0.0, 1.0, 2.0], "stress_GPa": [-19.91, -9.59, 0.0, 8.9, 17.17], "volume_change_per_unit_strain": 1.58, "lowest_form": {"plane": ["(0 0 1)", "(0 0 1)", null, "(0 1 0)", "(0 1 0)"], "mean_distance_from_Hf_to_its_1_nearest_N_Å": [1.766, 1.771, 1.777, 1.785, 1.792], "mean_distance_from_an_empty_site_of_B_to_its_neighbours_Å": [1.781, 1.791, 1.801, 1.813, 1.827]}, "saddle": {"plane": ["(0 0 1)", "(0 0 1)", null, "(0 1 0)", "(0 1 0)"], "mean_distance_from_Hf_to_its_3_nearest_N_Å": [1.875, 1.882, 1.889, 1.896, 1.903], "mean_distance_from_an_empty_site_of_B_to_its_neighbours_less_any_that_has_left_its_site_Å": [1.713, 1.723, 1.734, 1.747, 1.76]}, "barrier_eV": [5.285, 5.197, 5.126, 5.077, 4.993]}, "uniaxial_stress_along_[1 1 0]_unless_another_is_named": {"strain_%": [-1.0, 0.0, 1.0], "stress_GPa": [-9.6, 0.0, 8.99], "volume_change_per_unit_strain": 0.79, "lowest_form": {"direction": ["[1 1 0]", null, "[1 0 -1]"], "mean_distance_from_Hf_to_its_1_nearest_N_Å": [1.776, 1.777, 1.784], "mean_distance_from_an_empty_site_of_B_to_its_neighbours_Å": [1.796, 1.801, 1.805]}, "saddle": {"direction": ["[1 1 0]", null, "[1 0 -1]"], "mean_distance_from_Hf_to_its_3_nearest_N_Å": [1.888, 1.889, 1.896], "mean_distance_from_an_empty_site_of_B_to_its_neighbours_less_any_that_has_left_its_site_Å": [1.729, 1.734, 1.74]}, "barrier_eV": [5.176, 5.126, 5.01]}}, "run_times": ["r²SCAN relaxation and search for lower states of the perfect supercell, in the DFT code (256 atoms): 100 s on 8 vCPUs (AMD EPYC).", "r²SCAN relaxation and search for lower states, in the DFT code (255 atoms): 281 s on 8 vCPUs (AMD EPYC 9755).", "r²SCAN relaxations and searches for lower states under strain of the perfect supercell, in the DFT code, 5 runs (256 atoms): 153 to 380 s each on 8 vCPUs (AMD EPYC).", "r²SCAN relaxations and searches for lower states under strain, in the DFT code (255 atoms): 1,619 s on 8 vCPUs (AMD EPYC 9755).", "r²SCAN saddle search and search for lower states, in the DFT code (255 atoms): 908 s on 8 vCPUs (Intel Xeon 6975P-C).", "r²SCAN saddle searches and searches for lower states under strain, in the DFT code (255 atoms): 2,209 s on 8 vCPUs (Intel Xeon 6975P-C).", "HSE06 relaxation and search for lower states of the perfect supercell, in the DFT code (256 atoms): 29 s on one H200.", "HSE06 relaxation and search for lower states, in the DFT code (255 atoms): 29 s on one H100.", "HSE06 saddle search and search for lower states, in the DFT code (255 atoms): 40 s on one H100.", "PBEsol relaxation and search for lower states of the perfect supercell, in the DFT code (256 atoms): 63 s on 8 vCPUs (AMD EPYC).", "PBEsol relaxation and search for lower states, in the DFT code (255 atoms): 156 s on 8 vCPUs (Intel Xeon 6975P-C).", "PBEsol saddle search and search for lower states, in the DFT code (255 atoms): 170 s on 8 vCPUs (AMD EPYC 9755)."]}